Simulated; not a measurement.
{"formula": "Mn3Sn2", "space_group": "Pnma", "property": "Mössbauer parameters", "of": {"nucleus": "119Sn"}, "method": {"name": "r²SCAN", "program": "dft", "known_error": "In our tests its isomer shifts missed 27 measured ones by 0.12 mm/s on average, and its splittings were typically a quarter off, and too large for tin(II)."}, "notes": ["The parameters are for atoms at rest. The splitting has the sign of eQVzz, for the excited nucleus's tabulated quadrupole moment Q of −132 mb (Stone, IAEA, INDC(NDS)-0833, 2021). A site's number counts its element's sites in the structure's order.", "The hyperfine field rests on the calculated magnetic order, leaves out its orbital and dipolar parts, and isn't given as a value. At Sb in Pd₂MnSb it was 15% too large (Phys. Rev. C 13, OSTI 7362589).", "The isomer shift is against CaSnO₃ or SnO₂, from the density at the nucleus by a straight line that is fitted to measured shifts. How well it ranks similar crystals hasn't been tested.", "Spin–orbit coupling is left out, which can move the gradients at and beside Sn. In our tests it moved some heavy elements' by next to nothing, and Bi's in Bi₂Se₃ by over half.", "The gradients are those of the magnetic state, whose order, uneven filling of the orbitals or slight distortion can give a site a gradient or an asymmetry that the structure's symmetry forbids.", "The remaining notes are on the crystal's structure and ground state.", "r²SCAN can give a metal moments that are too large, or that the real one lacks, and can choose the wrong order.", "r²SCAN's large moments on Mn made several metals' volumes over 5% too large in our tests."], "caution": "The crystal's structure or ground state is in some doubt; see the notes after the results.", "structure": {"cell": {"a": 7.611, "b": 5.597, "c": 8.667}, "sites": [["Mn", "4c", 0.0892, 0.25, 0.1208], ["Mn", "8d", 0.2339, 0.5074, 0.8692], ["Sn", "4c", 0.4021, 0.25, 0.6409], ["Sn", "4c", 0.4387, 0.25, 0.0954]], "relaxed_in": "r²SCAN", "starting_structure": "a calculated one from the Materials Project"}, "values": {"sites": {"Sn1": {"isomer_shift_mm_per_s": 1.75, "quadrupole_splitting_mm_per_s": -1.2, "Vzz_1e21_V_per_m2": 13.5, "asymmetry": 0.64, "Vzz_axis": "at 88° to its shortest bond (to Mn)", "contact_hyperfine_field_T": null}, "Sn2": {"isomer_shift_mm_per_s": 1.84, "quadrupole_splitting_mm_per_s": 1.39, "Vzz_1e21_V_per_m2": -15.7, "asymmetry": 0.66, "Vzz_axis": "at 27° to its shortest bond (to Mn)", "contact_hyperfine_field_T": null}}, "mean_isomer_shift_mm_per_s": 1.8}, "ground_state": {"method": "r²SCAN", "program": "dft", "energy_above_hull_meV_per_atom": 0, "magnetic_order": "ferromagnetic", "kind_of_order_is_decided_in_this_method": false}, "notes_on_the_results": {"notes": ["At Sn1 the calculation gives a contact hyperfine field of −24.1 T, counted as positive along the crystal's net spin moment.", "At Sn2 the calculation gives a contact hyperfine field of −23.3 T, counted as positive along the crystal's net spin moment.", "By Löwdin's projections, Sn1's valence shell holds 1.56 s and 3.31 p electrons, of which the p orbital along the axis of Vzz holds 1.00 electrons, and the two across it 1.15 each on average; Sn2's valence shell holds 1.55 s and 3.16 p electrons, of which the p orbital along the axis of Vzz holds 1.19 electrons, and the two across it 0.99 each on average. These counts move charge from anions to cations, so they compare only between sites with like neighbours, and to about 0.03 electron. So small an imbalance says little about the gradient. In a few test crystals an s electron was worth about +3.6 mm/s of shift, and a p electron −0.4.", "The remaining notes are on the crystal's structure and ground state.", "Learned potentials relaxed some other structures of this formula and put them higher, and DFT didn't calculate them, so one may still be lower.", "The magnetic order is undecided, since the lowest states are too close to rank with confidence."]}, "run_times": {"this_property": ["r²SCAN single point with electric field gradients, 2 runs (20 atoms, spin-polarised): 44 s (240 k-points) and 74 s (480 k-points) on 16 vCPUs (AMD EPYC).", "r²SCAN single point (20 atoms, 240 k-points, spin-polarised): 61 s on 16 vCPUs (AMD EPYC).", "Together these used 48 vCPU-minutes."]}}